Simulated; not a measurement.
{"formula": "TaH6C2O2Br3", "space_group": "P-1", "property": "Bader charges", "method": {"name": "r²SCAN+rVV10, with Bader's analysis of the density", "program": "our DFT code", "known_error": "In our tests on over 100 crystals, our DFT code's and VASP's mean charges of an element differed by 0.01 e in the median, and by about 0.3 e at most, in perchlorates, where our DFT code's match a calculation with all the electrons."}, "notes": ["Sites are numbered by element in the order of the structure's list, and are given only where an element's atoms differ by 0.05 e or more.", "A Bader charge is not an oxidation state: in a salt it's usually smaller, and in an alloy it also counts how the atoms share the space.", "Our own script averages the atoms' charges, and gives any maximum of the density on a bond between two like atoms of a non-metal or metalloid to those atoms.", "The values leave out spin–orbit coupling.", "The remaining notes are on the crystal's structure and ground state.", "In a crystal of molecules, the gap in r²SCAN+rVV10 was typically 35 to 45% narrower than by G₀W₀ in our tests."], "values": {"mean_charges_e": {"Ta": 2.66, "H": 0.07, "C": 0.41, "O": -1.16, "Br": -0.53}, "charges_of_unlike_sites_e": {"C1": 0.45, "C2": 0.38, "O1": -1.21, "O2": -1.12}, "mean_basin_volumes_Å3": {"Ta": 10.8, "H": 6.2, "C": 9.2, "O": 12.7, "Br": 36.7}}, "structure": {"cell": {"a": 6.41, "b": 7.229, "c": 9.241, "alpha": 76.2, "beta": 81.09, "gamma": 78.13}, "sites": [["Ta", "2i", 0.0146, 0.0634, 0.3061], ["H", "2i", 0.1549, 0.4898, 0.0791], ["H", "2i", 0.2182, 0.3526, 0.446], ["H", "2i", 0.3261, 0.3351, 0.9667], ["H", "2i", 0.4251, 0.1761, 0.378], ["H", "2i", 0.3791, 0.1774, 0.5731], ["H", "2i", 0.4178, 0.3761, 0.1278], ["C", "2i", 0.2785, 0.3603, 0.08], ["C", "2i", 0.3043, 0.2038, 0.4706], ["O", "2i", 0.152, 0.0739, 0.4904], ["O", "2i", 0.1935, 0.2002, 0.169], ["Br", "2i", 0.2448, 0.9913, 0.8482], ["Br", "2i", 0.2198, 0.6116, 0.6755], ["Br", "2i", 0.2458, 0.7472, 0.2814]], "relaxed_in": "r²SCAN+rVV10", "starting_structure": "a measured one from the Crystallography Open Database"}, "ground_state": {"method": "r²SCAN+rVV10", "program": "our DFT code", "energy_above_hull_meV_per_atom": 109, "magnetic_order": "none"}, "run_times": {"this_property": ["Our DFT code, r²SCAN+rVV10 single point with Bader charges (28 atoms, 100 k-points): 18 s on 16 vCPUs (AMD EPYC)."]}}